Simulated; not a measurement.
{"formula": "Dy(SeO3)Cl", "space_group": "Pnma", "property": "dielectric response", "method": {"name": "r²SCAN perturbation theory, at 0 K", "program": "our DFT code", "known_error": "In our tests against measurements, in r²SCAN, electronic permittivities of main-group and closed-shell compounds were typically 4% too high (65 crystals), and static ones under 20 were 4% off (85, mostly measured at room temperature); in oxides with 4f in the core, three electronic ones were within 7% and four static ones under 30 were 1 to 22% off."}, "notes": ["The indices and the reflectance, at normal incidence, hold well below the gap and above the vibrations, and the polarisability is by Clausius and Mossotti's relation. A single permittivity is a mean over directions, and the single index and the reflectance follow from the mean electronic permittivity. The principal indices are listed lowest first, and the birefringence is their spread.", "Tensors have x along a and y in the plane of a and b, and a Born tensor is that of the atom at its site's listed position, with a row for each direction of the field. An element's sites are numbered in the structure's order.", "The listed frequencies are harmonic, at Γ and transverse, with each degenerate set given once. Stability away from Γ wasn't calculated.", "The remaining notes are on the crystal's structure and ground state.", "Dy is calculated as trivalent, with its 4f electrons held in the core, so their moment and levels are left out. Its PAW file is pslibrary's, regenerated with an added f projector that was set by agreement with VASP.", "The gap in r²SCAN is usually too narrow, but the 4f levels that are left out, above all Pr's and Tb's, can really lie inside a wide gap, and make the real one narrower still."], "values": {"static_permittivity": 8.34, "electronic_permittivity": 3.19, "ionic_permittivity": 5.14, "refractive_index": 1.79, "principal_refractive_indices": [1.739, 1.783, 1.838], "birefringence": 0.1, "reflectance_below_the_gap": 0.08, "electronic_polarisability_Å3_per_formula_unit": 11.2, "static_permittivity_tensor": [[7.61, 0, 0], [0, 8.54, 0], [0, 0, 8.86]], "electronic_permittivity_tensor": [[3.02, 0, 0], [0, 3.18, 0], [0, 0, 3.38]], "born_charges_e": [{"site": "Dy", "mean": 4.11, "tensor": [[3.8, 0, -0.24], [0, 4.15, 0], [-0.06, 0, 4.39]]}, {"site": "Se", "mean": 2.88, "tensor": [[2.23, 0, -0.78], [0, 2.99, 0], [-0.59, 0, 3.42]]}, {"site": "Cl", "mean": -1.28, "tensor": [[-1.47, 0, -0.57], [0, -0.79, 0], [-0.61, 0, -1.58]]}, {"site": "O1", "mean": -1.86, "tensor": [[-1.12, 0, 1.01], [0, -0.8, 0], [0.15, 0, -3.66]]}, {"site": "O2", "mean": -1.93, "tensor": [[-1.73, -0.24, -0.39], [-0.78, -2.77, -0.32], [-0.84, -0.53, -1.28]]}], "infrared_active_frequencies_cm-1": [66, 69, 83, 99, 107, 108, 140, 154, 159, 203, 213, 215, 228, 241, 254, 306, 341, 432, 438, 516, 529, 653, 733, 784, 860, 871], "permittivity_that_each_adds": [0.27, 0.04, 0.61, 0.82, 0.03, 0.05, 0.1, 0.01, 0.3, 0.4, 0.35, 0.74, 0.02, 0.17, 0.0, 0.18, 0.08, 0.13, 0.01, 0.12, 0.03, 0.36, 0.22, 0.04, 0.0, 0.06], "other_optical_frequencies_cm-1": [42, 59, 63, 72, 73, 81, 85, 94, 98, 103, 106, 110, 121, 135, 143, 144, 148, 179, 182, 185, 193, 200, 231, 234, 235, 246, 286, 298, 302, 333, 348, 350, 422, 441, 498, 516, 653, 704, 707, 764, 833, 875, 877], "highest_polar_longitudinal_frequency_cm-1": 909}, "structure": {"cell": {"a": 7.286, "b": 6.938, "c": 8.79}, "sites": [["Dy", "4c", 0.1035, 0.25, 0.0385], ["Se", "4c", 0.2113, 0.25, 0.6323], ["Cl", "4c", 0.436, 0.25, 0.1846], ["O", "4c", 0.2504, 0.25, 0.8198], ["O", "8d", 0.1407, 0.573, 0.0691]], "relaxed_in": "r²SCAN", "starting_structure": "a calculated one from the Materials Project"}, "ground_state": {"method": "r²SCAN", "program": "our DFT code", "energy_above_hull_meV_per_atom": 0, "magnetic_order_without_4f_moments": "none"}, "notes_on_the_results": {"notes": ["Of the 5.14 that the ions add to the mean permittivity, 0.82 comes from the vibration at 99 cm⁻¹ (kinetic energy 46% O and 41% Cl), 0.74 from that at 215 cm⁻¹ (33% Dy, 30% Cl, 22% Se and 16% O) and 0.61 from that at 83 cm⁻¹ (39% Se, 26% Dy, 22% Cl and 13% O). The lowest vibration that adds 0.1 or more is at 66 cm⁻¹ (53% Dy, 21% Se, 16% O and 10% Cl), and adds 0.27. The polar vibrations' mean frequency, weighted by what each adds and taken over inverse squares, is 129 cm⁻¹.", "The lowest optical vibration's kinetic energy is 46% Dy, 36% Se and 13% O, and the highest one's 89% O and 11% Se.", "The structure's symmetry forbids piezoelectricity."]}, "run_times": {"this_property": ["Our DFT code, r²SCAN DFPT Γ-point phonons, permittivity and Born charges with their ground state (24 atoms, 24 k-points, 96-point k-mesh for the field's response in a reduced basis): 9.2 min on 16 vCPUs (AMD EPYC)."]}}